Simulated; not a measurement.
{"formula": "BaMoO3", "space_group": "C222_1", "property": "band gap", "method": {"name": "HSE06, without phonons or spin–orbit coupling", "program": "dft", "known_error": "In our one test on a magnet of a 4d or 5d metal HSE06's gap was about 2 eV wider than the measured one, and in 44 magnetic insulators of 3d metals it missed by 0.7 eV on average."}, "notes": ["Those differ slightly, which adds to the error of any difference between the runs, and can by itself fail a check.", "Whether the gap is direct is judged in the zone of the magnetic cell, which is twice as large as the crystal's primitive cell and folds its bands.", "An atomic sphere holds only a third to three quarters of a 4d or 5d ion's spin.", "The remaining notes are on the crystal's structure and ground state.", "The gap in r²SCAN+U may be too narrow, but a U on Mo or W can also open a gap in a crystal that is really a metal.", "r²SCAN+U can choose the wrong magnetic order, or give one to a crystal that really has none.", "With a U, an order of the d orbitals can distort a crystal far more than it really does."], "caution": "Some of these results are doubtful; see the notes after them.", "structure": {"cell": {"a": 5.899, "b": 10.099, "c": 9.685}, "sites": [["Ba", "4a", 0.0025, 0, 0], ["Ba", "4b", 0, 0.6729, 0.25], ["Mo", "8c", 0.0001, 0.3361, 0.3862], ["O", "4a", 0.5036, 0, 0], ["O", "4b", 0, 0.182, 0.25], ["O", "8c", 0.2337, 0.4132, 0.2568], ["O", "8c", 0.247, 0.2509, 0.0056]], "relaxed_in": "r²SCAN+U (U = 2.7 eV on Mo)", "starting_structure": "a calculated one from the Open Quantum Materials Database"}, "values": {"band_gap_eV": 1.3, "gap_type": "indirect", "least_direct_gap_eV": 1.37, "sizes_of_the_largest_moments_within_atomic_spheres_μB": {"Mo": 0.87}}, "ground_state": {"method": "r²SCAN+U", "program": "dft", "energy_above_hull_meV_per_atom": 73, "band_gap_eV": 1.2, "magnetic_order": "antiferromagnetic"}, "notes_on_the_results": {"notes": ["HSE06 can hold up moments and open a false gap in a compound of a 4d or 5d metal that is really a metal, as many ruthenates and molybdates are.", "The remaining notes are on the crystal's structure and ground state.", "The crystal's relaxation began in space group P6_3/mmc with 20 atoms in the primitive cell, and didn't keep that symmetry.", "The crystal lies 73 meV per atom above another structure of this formula, one built by analogy with a form of SrMoO₃, in space group P4/mmm.", "Another structure of this formula, one from the Materials Project in space group P4/mmm, lies 54 meV per atom below the crystal.", "A U works against bonds between atoms of Mo or W, and favours moments in their place: in our tests with r²SCAN, it removed the pairs of MoO₂'s measured structure, and took the real La₂Mo₂O₇ from 9 to 67 meV per atom above the hull. This crystal has such bonds, so its energy above the hull is probably too high. Here such atoms have moments and lie near enough to bond, so those moments, the structure and any gap may be false."]}, "run_times": {"this_property": ["HSE06 single point with band energies (40 atoms, 18 k-points, bands at 8 k-points, spin-polarised): 2.5 min on 32 vCPUs (AMD EPYC).", "PBEsol+U single point, 2 runs (40 atoms, 6 k-points, spin-polarised): 23 to 25 s each on 4 vCPUs (AMD EPYC).", "PBEsol+U search for the lowest filling of the orbitals (40 atoms, 6 k-points, spin-polarised, light settings): 8.5 min on 4 vCPUs (AMD EPYC).", "HSE06 single point with band energies (40 atoms, 18 k-points, bands at 8 k-points, spin-polarised): 13 min on 32 vCPUs (AMD EPYC).", "Together these used 9.1 vCPU-hours."]}}